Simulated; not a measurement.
{"formula": "K2MgH4", "space_group": "I4/mmm", "property": "point defect", "of": {"defect": "Li on Mg's site"}, "method": {"name": "r²SCAN supercell at one k-point, searched from several starting structures in PBEsol, corrected for its size, and set against HSE06's band edges", "program": "VASP 6.6.1, with our DFT code for the band edges and the permittivity, and pydefect 0.10.1 for the correction", "known_error": "Twenty-four acceptors' levels were 0.26 eV from measured ones on average, and mostly too deep; formation energies were 0.5 eV off for Schottky and Frenkel pairs, nearly all in halides, and a like calculation of neutral oxygen vacancies was 0.8 eV off."}, "notes": ["Charges from +3 to −1 were calculated, in a supercell of 63 atoms whose images lie 10.9 Å apart. There, at one mean-value k-point, away from Γ, VASP relaxed 19 defect structures with PBEsol, and then, with r²SCAN, the best at each charge that the defect held. A relaxation stops, often at its first step in the second functional, once it is predicted to gain under 4 meV more in the first or 8 meV in the second, and that gain is counted. One that runs out of steps may have up to 50 meV left. The size correction (after Kumagai and Oba) uses a static permittivity of 6.4 to 7.6 by axis.", "This Li has no valence electron left to give once the defect's charge is −1, so at +1 the further holes are on the host's atoms. Only the nearest neighbours are listed, so longer bonds may be left out. HSE06 often makes so wide a gap too narrow, by a few tenths of an eV or, in the widest, by over 2 eV, so levels may lie further from one edge or both than is given, and one just inside the true gap may be missed. The edges' error also passes into the formation energies of charged states, and of those with a shallow or localised carrier.", "The remaining notes are on the crystal's structure and ground state.", "The gap in r²SCAN is typically 20 to 30% too narrow, by our tests."], "caution": "Some of these results are doubtful; see the notes after them.", "values": {"host_band_gap_eV": 4.51, "stable_charges": [1, -1], "further_charges_may_be_stable": true, "transition_levels": [{"charges": "+1/-1", "above_valence_band_eV": 1.88, "below_conduction_band_eV": 2.63}], "formation_energy_with_fermi_level_at_valence_band_top_eV": {"+1": -0.14, "-1": 3.63}, "formation_energy_with_fermi_level_in_mid_gap_eV": 1.37, "growth_for_these_energies": {"chemical_potentials_from_elements_at_0_K_eV": {"Li": -0.32, "Mg": 0.0}, "in_equilibrium_with": ["elemental K", "elemental Mg", "solid LiH from the Materials Project"]}}, "structure": {"cell": {"a": 4.009, "c": 13.529}, "sites": [["K", "4e", 0, 0, 0.3558], ["Mg", "2a", 0, 0, 0], ["H", "4c", 0, 0.5, 0], ["H", "4e", 0, 0, 0.1479]], "relaxed_in": "r²SCAN", "starting_structure": "a measured one, of the deuterated compound, from the Crystallography Open Database"}, "ground_state": {"method": "r²SCAN", "program": "our DFT code", "energy_above_hull_meV_per_atom": 0, "magnetic_order": "none"}, "notes_on_the_results": {"notes": ["Aligned by the mean electrostatic potential, HSE06's valence-band top lies 0.38 eV below r²SCAN's, and its conduction-band bottom 0.13 eV above r²SCAN's, whose gap is 4.00 eV with the supercell's settings. Unless it is said below, a deep level stays put while those edges move, so its depth changes by that edge's shift.", "The level (+1/−1) takes more than one electron at once (negative U), and there the charge 0 lies 0.40 eV higher with its hole self-trapped (and its self-interaction taken out).", "At a charge of −1, it has 6 H at 2.07 to 2.18 Å, where Mg had 6 H at 2.00 Å. At a charge of +1, it has 4 H at 1.84 to 2.04 Å, where Mg had 6 H at 2.00 Å (of which 2 H are now 2.25 Å away), and lies 0.4 Å off the site, and 2 H atoms have moved 1.1 Å off their sites, and two H have formed a bond of 0.76 Å.", "By these energies the crystal can't form from H₂ at 1000 K and 1 bar (−0.71 eV for H), so the growth that needs the least of that gas is taken, whether or not it is the best.", "The following capture's numbers are only for information, and aren't settled, since one of its two states is never stable. At a charge of 0 the defect can capture an electron from the conduction-band bottom, which frees 3.03 eV. The atoms then move, by 3.0 amu^½ Å in mass-weighted distance, and give 2.85 eV to phonons, so the emission peaks at 0.18 eV. Of that relaxation, 0.31 eV is the correction for the cell's size, mostly for the ions' polarisation beyond it. The motion and its forces are only those within the cell. By the forces that set off that motion, the phonons' mean energy is 60 meV, and so the Huang–Rhys factor is 47. That makes the band 0.97 eV wide at half its height in the cold, and 1.07 eV at 300 K. The two states' parabolas cross 0.00 eV up, which is the classical barrier to capture without light. Any error in HSE06's gap passes into these energies. This capture is at the level (0/−1), 1.48 eV above the valence-band top and 3.03 eV below the conduction-band bottom. That isn't among the levels above, since the state at a charge of 0 misses being stable by 0.40 eV where it comes nearest. In that state the hole traps itself. Two H that were 2.99 Å apart move by 0.9 and 1.2 Å, and join into H₂ with a bond of 0.89 Å. The unpaired electron lies in and around the two sites that they came from, and the two H have 18% of the part of its orbital that lies within spheres about the atoms.", "At a charge of 0 the hole is trapped on the sites of two H that were 2.99 Å apart and have joined into H₂, and its level is taken to move with the valence-band top. The orbital beside those two H is unlike the valence band's, so a better functional would move the two differently, and the energy is less certain than usual. Zero-point motion, which is large for H, is left out.", "The charge 0 misses being stable by hardly more than its level is taken to move, if at all, so it may be stable, and the negative U isn't settled.", "With the Fermi level at the valence-band top, the formation energy is 2.15 eV at a charge of 0. By these runs that charge is never stable.", "With the Fermi level less than 0.14 eV above the valence-band top, or less than 0.88 eV below the conduction-band bottom, its energy is below zero, so it would form until it had pushed the Fermi level back."]}, "run_times": {"this_property": ["Our DFT code, r²SCAN single point (7 atoms, 100 k-points): 4 s on 4 vCPUs (AMD EPYC).", "Our DFT code, HSE06 single point with band energies (7 atoms, 75 k-points, bands at 5 k-points): 17 s on 16 vCPUs (AMD EPYC).", "Our DFT code, r²SCAN single point with band energies (7 atoms, 147 k-points, bands at 4 k-points): 4 s on 4 vCPUs (AMD EPYC).", "Our DFT code, r²SCAN DFPT Γ-point phonons, permittivity and Born charges with their ground state (7 atoms, 100 k-points, further k-points of its own for the field's response): 17 s on 4 vCPUs (AMD EPYC).", "pydefect, finite-size charge corrections, 30 runs: 2 to 3 s each on 4 vCPUs, summing to 70 s.", "Its runs, timed or not, include those on the perfect crystal, and any on an element, but not those behind its hull of competing phases."]}}